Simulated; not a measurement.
{"formula": "CuInO(PO4)", "space_group": "Pnma", "property": "refractive index and optical absorption", "method": {"name": "r²SCAN by independent particles, moved to HSE06's gap, without excitons, local fields, phonons or spin–orbit coupling", "program": "dft", "known_error": "We have no test on magnets, and in our tests on 54 other crystals with direct gaps over 1.2 eV, it missed the refractive index measured below the gap by 3% on average."}, "notes": ["Spin–orbit coupling, which is left out, may change the gap and this spectrum.", "The onsets share the error of HSE06's gap. In our tests on nine magnetic oxides of copper, HSE06's gap was always wider than the measured one, by 1.4 eV on average.", "The remaining notes are on the crystal's structure and ground state.", "r²SCAN can choose the wrong magnetic order, or give one to a crystal that really has none."], "caution": "Some of these results are doubtful; see the notes after them.", "structure": {"cell": {"a": 7.84, "b": 6.645, "c": 7.277}, "sites": [["Cu", "4a", 0, 0, 0], ["In", "4c", 0.1774, 0.25, 0.2874], ["P", "4c", 0.3951, 0.25, 0.8583], ["O", "4c", 0.0681, 0.25, 0.5489], ["O", "4c", 0.2457, 0.25, 0.9925], ["O", "4c", 0.4319, 0.25, 0.3762], ["O", "8d", 0.1215, 0.563, 0.2308]], "relaxed_in": "r²SCAN", "starting_structure": "a measured one from the Crystallography Open Database"}, "values": {"refractive_index_at_long_wavelengths": 1.78, "electronic_permittivity": 3.15, "refractive_index_at_589_nm": 1.8, "refractive_index_at_589_nm_by_polarisation": {"along a": 1.75, "along b": 1.85, "along c": 1.81}, "birefringence_at_long_wavelengths": 0.078, "birefringence_at_589_nm": 0.096, "abbe_number": 36, "onset_of_direct_absorption_at_1_per_μm_eV": 4.21, "onset_above_band_gap_eV": 0.1, "onset_of_direct_absorption_at_10_per_μm_eV": 4.22, "direct_absorption_at_589_nm_per_μm": 0, "efficiency_of_an_ideal_solar_cell_0.5_μm_thick_by_direct_absorption_percent": 0.0}, "ground_state": {"method": "r²SCAN", "program": "dft", "energy_above_hull_meV_per_atom": 15, "magnetic_order": "antiferromagnetic"}, "notes_on_the_results": {"notes": ["Every transition is moved up by 2.38 eV, which makes the least direct gap 4.21 eV, as in HSE06. The band gap in HSE06 is 4.11 eV, and without phonons nothing is absorbed between the two.", "The transition across r²SCAN's least direct gap is weak: its Kane energy 2|p|²/m is 0.07 eV, as a mean over polarisations (0.00 along a, 0.22 along b and 0.00 along c). Several states lie at each end, and the Kane energy is summed over those at one end. No transition at that point up to 3.0 eV higher has a mean Kane energy of 1 eV. But absorption is strong just above that gap, so the transition across the least direct gap doesn't describe the edge.", "The polarisations' onsets lie close together: their spread, from where one reaches 1 per μm to where all do, is 0.06 eV.", "Up to 11 eV, the mean ε₂, smoothed, has peaks of 1.1 at 4.3 eV, 2.0 at 5.5 eV and 1.4 at 6.5 eV.", "The shift exceeds the gap that it corrects, so the strength of the absorption near the edge is uncertain. Where that absorption is strong, the index is uncertain too, even at long wavelengths. In a magnet one shift for all transitions is crude, and those within an ion's own shell, which colour many such crystals, are missing.", "The order of its spins splits polarisations that the given structure makes alike, so the spread of the onsets is unsure, and the birefringence may owe something to that order.", "The remaining notes are on the crystal's structure and ground state.", "Without a U, the gap in r²SCAN of a compound with moments on an open d shell can be several times too narrow."]}, "run_times": {"this_property": ["HSE06 single point with band energies (64 atoms, 8 k-points, bands at 1 k-point, spin-polarised): 64 s on 32 vCPUs (AMD EPYC).", "r²SCAN single point with independent-particle optics, 2 runs (64 atoms, 54 k-points, spin-polarised): 2.5 min (1 k-point for the optics, 86 empty bands) and 97 min (171 empty bands) on 16 vCPUs (AMD EPYC).", "Together these used 27 vCPU-hours."]}}